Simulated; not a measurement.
{"formula": "CoBO3", "space_group": "R-3c", "property": "point defect", "of": {"defect": "Si on B's site"}, "method": {"name": "HSE06 supercell at one k-point, with the atoms held where r²SCAN left them after a search in PBEsol, and corrected for its size", "program": "VASP 6.6.1, with our DFT code for the band gap and the permittivities, and pydefect 0.10.1 for the correction"}, "notes": ["Charges from +1 to −1 were calculated, in a supercell of 110 atoms whose images lie 9.5 Å apart. There, at one mean-value k-point, away from Γ, VASP relaxed eight defect structures with PBEsol, and then, with r²SCAN, the best at each charge that the defect held. A relaxation stops, often at its first step in the second functional, once it is predicted to gain under 4 meV more in the first or 8 meV in the second, and that gain is counted. One that runs out of steps may have up to 50 meV left. The size correction (after Kumagai and Oba) uses a static permittivity of 8.8.", "Each charge's spin was chosen at a k-point that splits degenerate levels, and in PBEsol unless another came close there, so a higher one may be the true one. Only the nearest neighbours are listed, so longer bonds may be left out. The host's Co may turn high-spin beside a defect, which wasn't sought, so lower states may have been missed.", "HSE06 may make the gap of a non-magnetic compound of Co far too wide, as it does pyrite's by over 1 eV, so levels may lie nearer one edge or both than is given.", "The remaining notes are on the crystal's structure and ground state.", "The gap in r²SCAN is typically 20 to 30% too narrow, by our tests."], "caution": "Some of these results are doubtful; see the notes after them.", "values": {"host_band_gap_eV": 3.27, "stable_charges": [1, 0], "transition_levels": [{"charges": "+1/0", "above_valence_band_eV": 0.85, "below_conduction_band_eV": 2.41}]}, "structure": {"cell": {"a": 4.448, "c": 13.652}, "sites": [["Co", "6b", 0, 0, 0], ["B", "6a", 0, 0, 0.25], ["O", "18e", 0.3086, 0, 0.25]], "relaxed_in": "r²SCAN", "starting_structure": "a calculated one from the Open Quantum Materials Database"}, "ground_state": {"method": "r²SCAN", "program": "our DFT code", "energy_above_hull_meV_per_atom": 42, "magnetic_order": "none"}, "notes_on_the_results": {"notes": ["VASP then ran HSE06 on two of the defect's structures and on the perfect cell, with the atoms held. Those are the states that were stable in r²SCAN or might become so, and the hybrid hasn't tested any other charge. The valence-band top is the perfect cell's highest level, moved by r²SCAN's step from its k-point to the true top, and the gap of 3.3 eV is HSE06's by our DFT code.", "As the Fermi level rises through the gap, the defect's charge goes from +1 to 0. (+1/0) lies 0.85 eV above the valence-band top and 2.41 eV below the conduction-band bottom. No negative state was found to be stable in the gap.", "Counting from the valence-band top, the study from r²SCAN's energies, in the same gap, has (+1/0) at 1.54 eV.", "At a charge of +1, it has 6 O at 1.65 to 1.97 Å, where B had 3 O at 1.37 Å, and lies 0.8 Å off the site. At a charge of 0, with three unpaired electrons and 91% of the atoms' spin on one Co, it has 6 O at 1.66 to 1.92 Å, where B had 3 O at 1.37 Å, and lies 0.8 Å off the site.", "At a charge of −1 the extra electrons spread widely from each of the search's usual starting structures that settled in PBEsol, whose conduction band lies too low. So two distorted starting structures were relaxed again at a k-point where that band lies 0.09 eV higher. None gave a settled structure with those electrons localised in the gap. A DX centre isn't ruled out."], "on_the_method": {"known_error": "Twenty donors' levels were 0.13 eV from measured ones on average, but the eight deeper than 0.1 eV were 0.3 off and the worst 1.2."}}, "run_times": {"this_property": ["Our DFT code, r²SCAN single point (10 atoms, 100 k-points): 5 s on 4 vCPUs (Intel Xeon).", "Our DFT code, HSE06 single point with band energies (10 atoms, 200 k-points, bands at 2 k-points): 50 s on 16 vCPUs (Intel Xeon).", "Our DFT code, r²SCAN single point with band energies (10 atoms, 245 k-points, bands at 4 k-points): 5 s on 4 vCPUs (Intel Xeon).", "Our DFT code, r²SCAN DFPT Γ-point phonons, permittivity and Born charges with their ground state (10 atoms, 320 k-points, further k-points of its own for the field's response): 26 s on 16 vCPUs (Intel Xeon).", "pydefect, finite-size charge corrections, 7 runs: 2 to 3 s each on 4 vCPUs, summing to 20 s.", "Its runs, timed or not, include those on the perfect crystal, and the semilocal search for the defect's structures."]}}